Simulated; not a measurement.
{"formula": "CoCuP", "space_group": "P4/nmm", "property": "optical response and colour of a metal", "method": {"name": "r²SCAN", "program": "dft", "known_error": "In our tests on 21 metals, its reflectance near 633 nm missed the measured one by 4 percentage points in the median, but by 19 to 28 in copper, TiN and AuAl₂, and in an earlier test by 38 in VN."}, "notes": ["The spectrum is that of independent particles, without local fields or spin–orbit coupling. The free electrons' damping isn't calculated, but taken as 0.1 eV. The transitions between bands are smeared by 0.1 eV, and their lifetimes, which would smooth peaks and dips, are left out.", "A reflectance is a flat surface's at normal incidence, and the colour is that of its mirror reflection in daylight. They and ε are means over polarisations. The film is free-standing and has that mean ε, and the sunlight is AM1.5G. The sphere is far smaller than the wavelength, and a value for a range is a mean over photon energy.", "r²SCAN puts the filled d bands of Cu too high, so any transitions from them begin too low, in a true metal by some tenths of an eV. These are the figures of the magnetic order that is given, and can change much with that order. The plasma energy and colour can be far off if the moments are false.", "The lowest plasmon is taken as the first energy at which ε₁ rises through zero with an ε₂ under 2, or under 5 if that zero is sharp. The strongest peak of energy loss can lie far higher. Over 8 eV ε₁ often grazes zero, so the plasmon can be many eV wide, and another zero could have counted. Its energy hasn't been tested against measurement.", "The remaining notes are on the crystal's structure and ground state.", "r²SCAN puts the magnetic metals Cr, Fe and Co too low in energy beside many of their compounds, so one that has been made can seem unstable, most of all where that element is among its competing phases."], "caution": "The crystal's structure or ground state is in some doubt; see the notes after the results.", "values": {"unscreened_plasma_energy_of_free_electrons_eV": 4.38, "least_unscreened_plasma_energy_over_polarisations_eV": 3.56, "polarisation_of_plasmon_and_onset": "across c", "lowest_plasmon_eV": 19.89, "interband_onset_eV": null, "reflectance_percent": {"450 nm": 40, "550 nm": 46, "633 nm": 55, "650 nm": 56}, "permittivity_at_633_nm": {"ε1": -3.1, "ε2": 16}, "interband_ε2": {"0.5 eV": 25, "0.75 eV": 22, "1 eV": 19, "1.25 eV": 25, "1.5 eV": 25, "2 eV": 15, "3 eV": 9.6, "5 eV": 6.5}, "plasmonic_quality_−ε1/ε2_at_633_nm": 0.2, "colour_CIELAB": {"L*": 74, "a*": 6, "b*": 8, "C*": 10}, "sunlight_absorbed_by_an_opaque_piece_percent": 47, "daylight_through_a_10_nm_film_percent": 34, "width_of_hyperbolic_range_eV": 0.0, "absorption_of_a_small_sphere_in_water_um2_per_um3": {"400 to 700 nm": 19, "700 to 1350 nm": 5.8}, "mean_interband_ε2_from_800_to_2500_nm": 23}, "structure": {"origin_choice": 2, "cell": {"a": 3.599, "c": 5.463}, "sites": [["Co", "2a", 0.75, 0.25, 0], ["Cu", "2c", 0.25, 0.25, 0.3481], ["P", "2c", 0.25, 0.25, 0.7608]], "relaxed_in": "r²SCAN", "starting_structure": "a guess, made by putting other elements into a known structure and scaling its cell"}, "ground_state": {"method": "r²SCAN", "program": "dft", "energy_above_hull_meV_per_atom": 76, "magnetic_order": "ferromagnetic"}, "notes_on_the_results": {"notes": ["The free electrons' plasma energy is 4.38 eV (4.7 across c and 3.6 along c). The plasmon is given for light polarised across c, where the crystal conducts best. That polarisation's ε₁ first rises through zero at 1.07 eV, but with an ε₂ of 20 that is too damped to count as a plasmon. The lowest zero that is sharp, or has little loss, is the plasmon at 19.89 eV.", "Up to 8 eV, the mean ε₂ of the transitions between bands has local peaks of 26 at 1.4 eV and 8.4 at 5.9 eV. For light polarised across c, the ε₂ of the transitions between bands is already over 1 at 0.3 eV, the lowest energy that is looked at, so no onset is given. A clear window, in which it stays under 1 just above the plasmon, is looked for only where the plasmon lies under 5 eV.", "The absorption of a small sphere of it in water has no strong, clear peak between 0.5 and 5 eV, but rises to 58 μm² per μm³ by 5 eV. The sphere's plasmon needs ε₁ near −3.5 and a small ε₂.", "From 7.02 eV to 7.64 eV, ε₁ is negative for one polarisation and positive for another, and that is the widest of several such stretches. But to count as hyperbolic it has to be larger in size than ε₂ in both, and no such range is 0.05 eV wide. Within that stretch it comes nearest at 7.12 eV, where ε is −0.20 + 6.8i across c and 0.28 + 8.9i along c.", "The remaining notes are on the crystal's structure and ground state.", "DFT often gives a metal weak moments that the real one lacks, so this one's may not be real."]}, "run_times": {"this_property": ["r²SCAN single point with independent-particle optics (6 atoms, 1,536 k-points, 384-point k-mesh for the optics, 78 bands, k·p interpolation between the k-points, spin-polarised): 93 s on 4 vCPUs (AMD EPYC)."]}}